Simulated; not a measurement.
{"formula": "La2Cu2O2TeS", "space_group": "P4mm", "property": "second-order optical susceptibility", "method": {"name": "r²SCAN perturbation theory to third order, for the electrons at low frequency with the ions held", "program": "The DFT code, with our own scripts for the figures over directions", "known_error": "In our tests on 17 crystals with gaps over 1.5 eV in r²SCAN, a main entry was typically 15% from the one measured with infrared light and at worst 3 times it, in NaNO₂, and small entries were far rougher."}, "notes": ["The response has local fields but no excitons, and keeps r²SCAN's own gap, which is about 1.6 eV on its k-mesh, though a mesh can miss the band edges.", "d is half of χ⁽²⁾, in Voigt's notation with x, y and z along a, b and c. Symmetry, and Kleinman's at low frequency, gives the entries that aren't listed, and all change sign in the inverted crystal.", "A powder's d is Kurtz and Perry's root mean square over orientations, which ignores phase matching. The largest d is a size, without its sign.", "Copper's filled 3d levels lie too high in r²SCAN, which often makes the gap far too narrow, so the electrons' response may be several times too large.", "The values leave out spin–orbit coupling.", "The remaining notes are on the crystal's structure and ground state.", "r²SCAN puts Cu's and Ag's filled d levels too high, so such a compound's gap is typically 0.6 to 1.1 eV too narrow, and can close.", "With spin–orbit coupling a gap in r²SCAN is usually too narrow, so it needn't be nearer the real one than the gap without."], "values": {"powder_d_pm_per_V": 2.31, "largest_d_with_pump_and_harmonic_polarised_alike_pm_per_V": 4.22, "light_polarised_for_that_d": "along c", "d_pm_per_V": {"d33": -4.22, "d31": 2.13}, "refractive_indices_for_light_polarised": {"across c": 2.779, "along c": 2.569}, "miller_ratio_pm_per_V": 0.009}, "structure": {"cell": {"a": 4.075, "c": 9.011}, "sites": [["La", "1a", 0, 0, 0], ["La", "1b", 0.5, 0.5, 0.2725], ["Cu", "2c", 0.5, 0, 0.6798], ["O", "2c", 0.5, 0, 0.1371], ["Te", "1a", 0, 0, 0.488], ["S", "1b", 0.5, 0.5, 0.8194]], "relaxed_in": "r²SCAN", "starting_structure": "a calculated one from the Open Quantum Materials Database"}, "ground_state": {"method": "r²SCAN", "program": "dft", "energy_above_hull_meV_per_atom": 25, "magnetic_order": "none"}, "notes_on_the_results": {"notes": ["Miller's ratio is the powder's d over the cube of the mean linear susceptibility. The run bounds its own numerical error at 0.02 pm/V in an entry of d."]}, "run_times": {"this_property": ["r²SCAN DFPT Raman tensors and χ⁽²⁾ with their ground state (8 atoms, 108 k-points, 605-point k-mesh for the density and further k-points of its own for the field's response): 4.5 min on 16 vCPUs (Intel Xeon)."]}}